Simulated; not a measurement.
{"formula": "NaCuHfSe3", "space_group": "Pnma", "property": "band gap", "method": {"name": "HSE06, without phonons or spin–orbit coupling, but for the values that name the coupling", "program": "dft", "known_error": "In our tests on nine compounds of Cu with an early transition metal, HSE06 was usually too wide, by 0.3 eV on average, and in two such oxides of Ag it was within 0.25."}, "notes": ["The change that spin–orbit coupling makes to the gap is from HSE06 made self-consistent with it."], "values": {"band_gap_eV": 1.13, "gap_type": "direct", "valence_top_at": "Γ", "conduction_bottom_at": "Γ", "least_direct_gap_eV": 1.13, "band_gap_with_spin_orbit_eV": 1.11, "least_direct_gap_with_spin_orbit_eV": 1.11}, "measured": ["Measured on NaHfCuSe3 (P21/m): band gap 1.3 eV (powder, diffuse reflectance)."], "structure": {"cell": {"a": 13.584, "b": 3.828, "c": 10.272}, "sites": [["Na", "4c", 0.2273, 0.25, 0.0441], ["Cu", "4c", 0.4928, 0.25, 0.5897], ["Hf", "4c", 0.0097, 0.25, 0.3222], ["Se", "4c", 0.1025, 0.25, 0.5636], ["Se", "4c", 0.3641, 0.25, 0.7529], ["Se", "4c", 0.3951, 0.25, 0.3803]], "relaxed_in": "r²SCAN", "starting_structure": "a measured one from the Crystallography Open Database"}, "ground_state": {"method": "r²SCAN", "program": "dft", "energy_above_hull_meV_per_atom": 0, "band_gap_eV": 0.59, "band_gap_with_spin_orbit_eV": 0.58, "magnetic_order": "none"}, "run_times": {"this_property": ["HSE06 single point with band energies (24 atoms, 32 k-points, bands at 2 k-points): 69 s on 32 vCPUs (AMD EPYC).", "HSE06 single point (24 atoms, 10 k-points): 35 s on 16 vCPUs (Intel Xeon Platinum 8375C).", "HSE06+SOC single point (24 atoms, 10 k-points): 4.3 min on 32 vCPUs (Intel Xeon).", "Together these used 3.1 vCPU-hours."]}}